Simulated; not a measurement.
{"formula": "La3Ir2", "space_group": "R-3", "property": "barrier to an atom's migration", "of": {"atom": "La", "mechanism": "interstitial", "path": "the easiest that leads in all three directions"}, "method": {"name": "r²SCAN in a supercell, on paths from nudged elastic bands in the learned potential PET-OMat", "program": "The DFT code, with UPET 0.3.1 and ASE 3.30 for the paths", "known_error": ""}, "notes": ["The barrier is the least energy, above the lowest form of one isolated interstitial, at which the hops that were found join into one network in three directions. The energy to make the interstitial, its binding to other defects, and zero-point motion are left out.", "The potential's own figures and the hops' lengths come from structures that the learned potential PET-OMat relaxed and DFT didn't. The potential was trained on PBE.", "Within one search, any second potential only recalculates the energies, with no atom moved, and its figures aren't given here.", "The search follows a limited number of forms and hops, and can miss a lower path.", "Fixed settings of the search for hops, unless a run says otherwise: BFGS relaxes the defect's forms to 0.015 eV/Å or for 150 steps, whichever comes first. Each hop is first relaxed halfway along, in up to 5 of the roomiest ways past the atoms in between. Only hops that may bear on a barrier, and a few more, get a band, by one of those ways. Another way gets one only if its middle lies below that band's top, so a lower way can be missed. A band starts with 5 to 9 images between its ends, and has springs of 1 eV/Å² and the improved tangent. FIRE moves it to 0.3 eV/Å or for 25 steps, and then, with its top image climbing and looser limits for the others, to 0.04 eV/Å or for 80 steps. A band that passes a resting place is split there. A top image that hasn't settled is then moved on its own, by BFGS. A hop is given up if its ends relax to other places, if over 0.12 eV/Å is left on its top image, or if an atom jumps over 2.2 Å between images. In a larger cell BFGS relaxes each form and saddle to 0.01 eV/Å or for 110 steps, with a saddle kept from moving along its unstable mode, or along its band if none is found. It counts as lost there if its fastest atom's distance to one of its 4 nearest neighbours changes by over 0.3 Å. Any band still running 120 minutes into the search is stopped, and so is any relaxation at 180 minutes.", "Fixed settings of the denser bands in PET-OMat: up to 12 hops that still have no saddle, and may decide the easiest path or the barrier that was asked for, get such bands from two starts, and keep the lower. Those have 7 to 35 images between their ends, whatever number the run has set, and springs of 5 eV/Å². FIRE moves them whole for up to 250 steps, and only then do their top images climb, by BFGS. They are given up 220 minutes into the search, and in this potential the search's other two limits on time are 180 minutes longer than usual.", "Fixed settings of DFT's correction of a hop: it takes up to 10 quasi-Newton steps, which start from the potential's force constants and move no atom over 0.2 Å. They end once the next is predicted to change the energy by under 0.02 eV, or 0.06 after the last that is allowed, and that change is added. A saddle whose first forces reach 0.15 eV/Å (rms) is also tested by a step off it, if any step is left.", "The values leave out spin–orbit coupling."], "caution": "Some of these results are doubtful; see the notes after them.", "structure": {"cell": {"a": 8.914, "c": 17.447}, "sites": [["La", "3a", 0, 0, 0], ["La", "6c", 0, 0, 0.1977], ["La", "18f", 0.0127, 0.2661, 0.5931], ["Ir", "18f", 0.0168, 0.6162, 0.5717]], "relaxed_in": "r²SCAN", "starting_structure": "a calculated one from the Materials Project"}, "values": {"barrier_in_all_three_directions_eV": 0.63, "hops_calculated_in_DFT": [{"between": "form A and form B", "length_Å": 2.84, "saddle_above_the_lowest_form_eV": 0.48}, {"between": "form A and form B", "atoms_move_by_Å": [3.67, 2.63], "saddle_above_the_lowest_form_eV": 0.63}, {"between": "form A and form B", "atoms_move_by_Å": [3.69, 2.66], "saddle_above_the_lowest_form_eV": 0.63}, {"between": "form A and form B", "atoms_move_by_Å": [3.67, 3.19], "saddle_above_the_lowest_form_eV": 0.64}, {"between": "form A and form B", "length_Å": 5.55, "direction": "along ⟨−2 2 1⟩", "saddle_above_the_lowest_form_eV": 0.66}, {"between": "form A and form A", "length_Å": 5.12, "direction": "along ⟨1 −1 0⟩", "saddle_above_the_lowest_form_eV": 0.66}, {"between": "form A and form B", "atoms_move_by_Å": [5.1, 2.61], "saddle_above_the_lowest_form_eV": 0.84}, {"between": "form A and form B", "atoms_move_by_Å": [5.55, 2.63], "saddle_above_the_lowest_form_eV": 0.85}, {"between": "form A and form A", "atoms_move_by_Å": [3.67, 2.61], "saddle_above_the_lowest_form_eV": 0.85}], "energy_above_the_lowest_form_eV": {"form A": 0.0, "form B": 0.07}, "neighbours_of_the_atom_that_moves_farthest": {"at_the_limiting_saddle": "3 Ir at 2.82 to 2.96 Å and 4 La at 2.97 to 3.37 Å", "nearest_other_atom_there": "La at 3.59 Å", "nearest_Ir_there_had_they_not_moved": "2.54 to 2.90 Å"}, "by_the_learned_potential_alone": {"barrier_in_all_three_directions_without_size_correction_eV": 0.84, "energies_along_the_limiting_hop_without_size_correction_eV": [0.0, 0.19, 0.33, 0.47, 0.69, 0.84, 0.45, 0.28, 0.22], "limiting_hop_bows_by_Å": 0.2}}, "ground_state": {"method": "r²SCAN", "program": "dft", "energy_above_hull_meV_per_atom": 10, "magnetic_order": "none"}, "notes_on_the_results": {"notes": ["The supercell has 60 atoms and repeats every 11.8 Å, with the crystal's lattice held. The interstitial is neutral, since the crystal is a metal. PET-MAD was tried first, but didn't reach the saddle of a hop that might decide the barrier.", "As the potential relaxes it in this supercell, without DFT, the interstitial can rest in several forms. Form A is at (0.33, 0.67, 0.00), with 4 La at 3.02 Å and 3 Ir at 3.13 Å. Form B, which is 0.21 eV higher, is at (0.33, 0.61, 0.17), with 6 La at 2.93 to 3.28 Å and 3 Ir at 3.16 to 3.42 Å.", "As the potential relaxes it, form B has equivalent places 0.5 Å apart, which the search counts as one. No saddle was sought for the step between them, so if the path needs that step, the barrier may be higher.", "The barrier isn't corrected for the strain between the defect and its periodic copies, which is often worth 0.1 eV. The potential's correction, from a cell of 240 atoms (17.8 Å), wasn't applied, since the potential misses r²SCAN's energy for a form or saddle here by over 0.2 eV. With the larger cell's energies, the potential's own barrier would go from 0.84 to 0.72 eV. No elastic band was run there, and its forms and saddles were only relaxed again, so one of them may have turned into another.", "On the potential's interstitial and saddle, r²SCAN found forces of 0.09 eV/Å (rms). Relaxing them in r²SCAN moved atoms by up to 0.16 Å. That took 1 step for the interstitial and 1 step for the saddle.", "Of 22 candidate hops, the potential has a finished band for 16. With no correction for the cell's size, it has the limiting hop's top at 0.84 eV. The lowest hop that this calculation left to the potential is one from form B to form B, of 0.92 Å, with its top at 0.23 eV. Those with no finished band include one from form A to form B, in which 2 atoms move, by 5.64 and 3.06 Å, whose roughly relaxed middle lies at 1.13 eV.", "The easiest path takes 0.63 eV, by a calculation that rests partly on structures which only the potential relaxed."]}, "run_times": {"this_property": ["The learned potential PET-MAD, relaxations and nudged elastic bands for an interstitial's hops, then single points of the smaller cell in PET-OMat (61 atoms, at least 29 paths, minima and saddles relaxed again with 241 atoms): 21 min on 16 vCPUs (AMD EPYC).", "The learned potential PET-OMat, relaxations and nudged elastic bands for an interstitial's hops, then single points of the smaller cell in PET-MAD (61 atoms, at least 16 paths, minima and saddles relaxed again with 241 atoms): 34 min on 16 vCPUs (AMD EPYC).", "The learned potential PET-OMat, finite-difference Hessian to precondition DFT's steps, 11 runs (61 atoms): 25 to 36 s each on 4 vCPUs, summing to 5.5 min.", "r²SCAN single point, 24 runs (61 atoms, 54 k-points): 1.9 to 10 min each on 16 vCPUs, summing to 1.9 h.", "Together these used 46 vCPU-hours."]}}